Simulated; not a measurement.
{"material": "amorphous Ba₀.₆Ti₀.₄O₁.₂N₀.₁₃ on GaN", "family": "amorphous insulators on GaN and silicon carbide", "design": {"channel": "GaN", "host": "Ba", "guest": "Ti", "share": 0.4, "nitrogen": 0.1}, "what": "band alignment of amorphous Ba₀.₆Ti₀.₄O₁.₂N₀.₁₃ on GaN(0001)", "method": "The line-up is the mean of 10 stacks in r²SCAN, and the insulator's edges are the median of 6 vibrating cells in dielectric-dependent PBE0. All were quenched with the learned potential PET-MAD. The channel's edges are HSE06's, with spin–orbit coupling. The code is our DFT code, but for the channel's lattice and spin–orbit shift and the permittivity, which are VASP's. The interfaces are abrupt, with no interlayer. A stack has a gap if r²SCAN gives it over 0.3 eV at its one k-point. The others are averaged in, and the barriers are unsound if they are the majority. The optical permittivity is from r²SCAN in VASP.", "check_against_measurements": {"summary": "Barriers for holes were compared with 18 photoemission values from three groups, mostly of simple oxides on GaN. A change of insulator within one group's values was 0.63 eV off, against 1.03 eV for predicting no change, but among the metal oxides alone it was hardly better than predicting no change. Barriers for electrons failed the same check (1.6 eV off, no better than no change), and oxynitrides, the interface's own dipole and the other properties are unchecked.", "properties": {"barrier for holes": {"bar": "missed, with an error in a change of 0.63 eV, where 0.5 was allowed and predicting no change gives 1.03", "least_change_taken_as_resolved": "0.65 eV"}}, "failed": {"barrier for electrons": "an error in a change of 1.63 eV, against a bar of 0.50 and 1.60 for predicting no change"}}, "known_limit": "Against 12 measured cases on GaN and SiC, ten of this method's conduction edges were within about 0.8 eV, as often high as low. MgO's was about 3 eV too low, and that of an oxide of Al and Ti 1.5 eV too high. So a change in the barrier for electrons between insulators was no better than predicting none.", "caveats": ["By our own rule, a cell is partly crystallised if its cations' strongest Bragg peak is over half a perfect crystal's. Glassy ones have 0.15 to 0.4 of it, and some lie between.", "The hybrid's gaps of these glasses can miss those of real films by about 2 eV either way. Silica's is 9.9 eV against a measured 8.9 (Afanas'ev and Stesmans, 2000), and MgO's barriers on GaN are 2.3 eV for holes and 0.1 for electrons, against a measured 1.2 and 2.8 (Supardan and colleagues, 2019)."], "percent_of_stacks_with_a_gap": 90.0, "channel_gap_ev": 3.154, "values": {"electron_barrier_ev": 1.837, "hole_barrier_ev": -0.106, "insulator_gap_ev": 4.885, "density_g_cm3": 4.496, "optical_permittivity": 3.584}, "standard_errors_of_sampling": {"electron_barrier_ev": 0.181, "hole_barrier_ev": 0.171, "insulator_gap_ev": 0.104, "density_g_cm3": 0.058, "optical_permittivity": 0.056}, "partly_crystallised_but_counted_with_the_rest": {"stacks": "0 of 10", "cells_of_the_glass": "0 of 6"}, "definitions": "The barrier for holes is the channel's valence edge less the insulator's, and that for electrons is the insulator's conduction edge less the channel's. By our own rule, the glass's valence edge passes over one filled level for every 20 anions, which in oxides usually puts it 0.2 to 0.7 eV under the highest, and with nitrogen can put it further. Its conduction edge passes over up to as many empty levels that are spread over fewer than ten atoms.", "run_times": ["r²SCAN and HSE06 on the channel's crystal in our DFT code (4 atoms): 11 s on 16 vCPUs (Intel Xeon).", "melt, quench and vibrations of the glass with PET-MAD, 6 runs (98 atoms): 744 to 1,005 s each on 4 vCPUs (Intel Xeon).", "r²SCAN relaxation of the glass in our DFT code, 6 runs (98 atoms): 299 to 1,301 s each on 16 vCPUs (AMD EPYC, Intel Xeon).", "levels of the glass in our DFT code, once with HSE06 and twice with dielectric-dependent PBE0, 6 runs (98 atoms): 352 to 414 s each on 16 vCPUs (AMD EPYC).", "melt and quench of the insulator on the channel with PET-MAD, 10 runs (277 atoms): 538 to 1,816 s each on 16 vCPUs (AMD EPYC, Intel Xeon).", "r²SCAN relaxation of the stack in our DFT code, 10 runs (367 atoms): 672 to 2,663 s each on 16 vCPUs (AMD EPYC, Intel Xeon)."]}